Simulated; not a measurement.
{"formula": "Rb2KMoO4", "space_group": "C2", "property": "effective masses", "method": {"name": "r²SCAN+U without spin–orbit coupling or phonons, as the bare bands' conductivity masses, averaged over each edge's carriers at 300 K", "program": "The DFT code and BoltzTraP2 26.3.1"}, "notes": ["A carrier's mass is the harmonic mean over directions.", "The distance to the next band is the least at one k-point, among the states within 0.1 eV of the edge.", "The moments are held in their order, which a real crystal may have lost at 300 K. Another order, even of nearly the same energy, can halve or double a heavy mass.", "These masses can depend strongly on the U, and with the same U two codes differed by a quarter in one of our tests. Real carriers in such a crystal may hop as small polarons, which are left out.", "The remaining notes are on the crystal's structure and ground state.", "The gap in r²SCAN+U may be too narrow, but a U on Mo or W can also open a gap in a crystal that is really a metal.", "r²SCAN+U can choose the wrong magnetic order, or give one to a crystal that really has none.", "A U can give moments to a compound with one d electron that really has none, as it does the metal SrVO₃, and VO₂, whose ions really pair."], "caution": "Some of these results are doubtful; see the notes after them.", "structure": {"cell": {"a": 8.453, "b": 7.445, "c": 6.655, "beta": 129.2}, "sites": [["Rb", "2a", 0, 0, 0], ["Rb", "2b", 0, 0.789, 0.5], ["K", "2a", 0, 0.5021, 0], ["Mo", "2b", 0, 0.3044, 0.5], ["O", "4c", 0.1727, 0.2038, 0.8269], ["O", "4c", 0.1755, 0.4363, 0.4844]], "relaxed_in": "r²SCAN+U (U = 2.7 eV on Mo)", "starting_structure": "a calculated one from the Alexandria database"}, "values": {"electron_mass_mₑ": 0.91, "electron_masses_by_direction_mₑ": {"along b": 0.75, "at 2° from a": 0.83, "at 2° from the normal to the ab plane": 1.4}, "electron_density_of_states_mass_mₑ": 0.91, "effective_density_of_conduction_states_at_300_K_per_cm3": 2.2e+19, "distance_to_the_next_conduction_band_of_its_spin_eV": 0.23, "hole_mass_mₑ": 8.4, "hole_masses_by_direction_mₑ": {"along a": 4.2, "normal to the ab plane": 15, "along b": 20}, "hole_density_of_states_mass_mₑ": 7.7, "effective_density_of_valence_states_at_300_K_per_cm3": 5.4e+20, "distance_to_the_next_valence_band_of_its_spin_eV": 2.8}, "ground_state": {"method": "r²SCAN+U", "program": "dft", "energy_above_hull_meV_per_atom": 18, "magnetic_order": "antiferromagnetic", "kind_of_order_is_decided_in_this_method": false}, "notes_on_the_results": {"notes": ["The magnetic cell is twice as large as the crystal's primitive cell. That folds the bands, so the next band can be the same one, brought from another wavevector.", "The remaining notes are on the crystal's structure and ground state.", "The crystal's relaxation began in space group I-4 with 8 atoms in the primitive cell, and didn't keep that symmetry.", "The lowest calculated mixture of competing phases rests on the fitted energy of Mo, with which that metal's compounds are usually off by 0.1 eV for each of its atoms, and seldom by over 0.3. Alloys and other metal-rich compounds of Mo are left out in r²SCAN+U, and one of them might lower the mixture.", "The magnetic order is undecided, since the lowest states are too close to rank with confidence.", "The gap depends on the order: in r²SCAN+U and on the same k-points, another state, with a net moment of 1.0 μB per formula unit, has a gap that is 0.09 eV narrower."], "on_the_method": {"known_error": "We have no test on magnets or on bands as narrow as its holes', whose masses depend strongly on the functional and the U, and whose real carriers often hop as small polarons."}}, "run_times": {"this_property": ["r²SCAN+U single point with band energies, 5 runs (16 atoms, 128 k-points, spin-polarised): from 26 s (bands at 244 k-points) to 92 s (bands at 320 k-points) on 16 vCPUs, summing to 4.5 min.", "BoltzTraP2, band interpolation and Boltzmann transport (16 atoms, 6 bands, 394 irreducible k-points): 4 s on 4 vCPUs (AMD EPYC).", "Together these used 73 vCPU-minutes."]}}